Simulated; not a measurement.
{"formula": "Mn2SbAs", "space_group": "P-6m2", "property": "Mössbauer parameters", "of": {"nucleus": "121Sb"}, "method": {"name": "r²SCAN", "program": "dft", "known_error": "In our tests its isomer shifts missed 16 measured ones by 0.5 mm/s on average, and its quadrupole couplings missed 83 measured ones of various elements, three of them Sb's, by 10% in the median."}, "notes": ["The parameters are for atoms at rest. Velocities are for the γ ray of 37.13 keV. The coupling is eQVzz, for the ground level's tabulated quadrupole moment Q of −543 mb (Stone, IAEA, INDC(NDS)-0833, 2021).", "The hyperfine field rests on the calculated magnetic order, leaves out its orbital and dipolar parts, and isn't given as a value. At Sb in Pd₂MnSb it was 15% too large (Phys. Rev. C 13, OSTI 7362589).", "The isomer shift is against InSb, from the density at the nucleus by a straight line that is fitted to the measured shifts of 16 sites. In our tests that line put InSb itself at +0.47 mm/s, and not at zero. How well it ranks similar crystals hasn't been tested.", "Spin–orbit coupling is left out, which can move the gradients at and beside Sb. In our tests it moved some heavy elements' by next to nothing, and Bi's in Bi₂Se₃ by over half.", "The gradients are those of the magnetic state, whose order, uneven filling of the orbitals or slight distortion can give a site a gradient or an asymmetry that the structure's symmetry forbids.", "The remaining notes are on the crystal's structure and ground state.", "r²SCAN can give a metal moments that are too large, or that the real one lacks, and can choose the wrong order.", "r²SCAN's large moments on Mn made several metals' volumes over 5% too large in our tests."], "caution": "Some of these results are doubtful; see the notes after them.", "structure": {"cell": {"a": 3.926, "c": 5.88}, "sites": [["Mn", "2g", 0, 0, 0.2648], ["Sb", "1c", "1/3", "2/3", 0], ["As", "1f", "2/3", "1/3", 0.5]], "relaxed_in": "r²SCAN", "starting_structure": "a calculated one from the Materials Project"}, "values": {"sites": {"Sb": {"isomer_shift_mm_per_s": -0.14, "quadrupole_coupling_mm_per_s": -0.43, "Vzz_1e21_V_per_m2": 0.97, "asymmetry": 0, "Vzz_axis": "along c", "contact_hyperfine_field_T": null}}}, "ground_state": {"method": "r²SCAN", "program": "dft", "energy_above_hull_meV_per_atom": 38, "magnetic_order": "ferromagnetic"}, "notes_on_the_results": {"notes": ["At Sb, a coarser mesh of k-points changes the quadrupole coupling by 0.04 mm/s.", "At Sb the calculation gives a contact hyperfine field of +64.6 T, counted as positive along the crystal's net spin moment.", "By Löwdin's projections, Sb's valence shell holds 1.76 s and 3.87 p electrons, of which the p orbital along the axis of Vzz holds 1.29 electrons, and the two across it 1.29 each on average. These counts move charge from anions to cations, so they compare only between sites with like neighbours, and to about 0.03 electron. In our tests an imbalance of under 0.2 electron followed the gradient poorly. In a few test crystals an s electron was worth about −19 mm/s of shift, and a p electron +1."]}, "run_times": {"this_property": ["r²SCAN single point with electric field gradients, 2 runs (4 atoms, spin-polarised): 43 s (6,174 k-points) and 88 s (15,979 k-points) on 16 vCPUs (AMD EPYC).", "r²SCAN single point (4 atoms, 3,468 k-points, spin-polarised): 99 s on 4 vCPUs (AMD EPYC).", "Together these used 42 vCPU-minutes."]}}